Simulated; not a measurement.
{"formula": "CeNpBr6", "space_group": "C2/m", "property": "a calculation that gave no result", "of": {"calculation": "an absorption spectrum", "settings": {"gap": "HSE06", "wavelength": 589, "thickness": 500}}, "method": {"name": "an absorption spectrum, for the crystal as relaxed in r²SCAN+rVV10", "program": "dft"}, "notes": ["The remaining notes are on the crystal's structure and ground state.", "r²SCAN leaves the 4f electron of trivalent Ce at the Fermi level, which can make an insulator a metal. A partly filled 4f shell has several states in r²SCAN, and a calculation can end in one that is up to 0.1 eV per atom above the lowest.", "A partly filled 5f shell has several states in r²SCAN, and a calculation can end in one that is up to 0.1 eV per atom above the lowest, with another gap and another ranking of the magnetic orders.", "The ground state's moments on neptunium are the spins alone, without the orbital moments that spin–orbit coupling brings. The real moments on neptunium, and their order, may be quite different, or they may vanish.", "r²SCAN+rVV10 can choose the wrong magnetic order, or give one to a crystal that really has none."], "caution": "The crystal's structure or ground state is in some doubt; see the notes after the results.", "structure": {"cell": {"a": 7.21, "b": 11.67, "c": 7.211, "beta": 106.46}, "sites": [["Ce", "2a", 0, 0, 0], ["Np", "2d", 0, 0.5, 0.5], ["Br", "4i", 0.2497, 0, 0.7479], ["Br", "8j", 0.2472, 0.3331, 0.7488]], "relaxed_in": "r²SCAN+rVV10", "starting_structure": "a calculated one from the Alexandria database"}, "ground_state": {"method": "r²SCAN+rVV10", "program": "dft", "energy_above_hull_meV_per_atom": 99, "magnetic_order": "antiferromagnetic"}, "notes_on_the_results": {"notes": ["The electrons settled in another state when the spectrum was calculated.", "The remaining notes are on the crystal's structure and ground state.", "Beside the open 4f shell of trivalent Ce, the gap in r²SCAN+rVV10 usually opens at the 4f levels, and one of this size was typically a third of HSE06's in our tests."]}, "run_times": {"this_calculation": ["r²SCAN+rVV10 single point with independent-particle optics (16 atoms, 90 k-points, 147 empty bands, k·p interpolation between the k-points, spin-polarised): 23 min on 16 vCPUs (Intel Xeon)."]}}